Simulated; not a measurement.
{"material": "amorphous Al₀.₉Ba₀.₁O₁.₀₅N₀.₂₆ on GaN", "family": "amorphous insulators on GaN and silicon carbide", "design": {"channel": "GaN", "host": "Al", "guest": "Ba", "share": 0.1, "nitrogen": 0.2}, "what": "one cell of amorphous Al₀.₉Ba₀.₁O₁.₀₅N₀.₂₆", "formula": "Al48Ba5N14O56", "method": "Quenched from the melt with the learned potential PET-MAD, which also gave the vibrations, and relaxed with its cell in r²SCAN (our DFT code). The gap with vibrations is from one snapshot, so its difference from the gap at rest is noisy. A gap is at Γ. It passes over one filled level for every 20 anions, and up to as many empty ones that are spread over fewer than ten atoms. Our DFT code is version 0.2.0, and VASP is version 6.6.1, in our patched build r10. PET-MAD gives forces in two ways, as the gradient of its energy and by a quicker direct prediction, which needn't agree with it. This cell was quenched with the gradient, and the glasses in the method's own check against measurements with the direct forces. The optical permittivity is from r²SCAN in VASP.", "check_against_measurements": {"summary": "Barriers for holes were compared with 18 photoemission values from three groups, mostly of simple oxides on GaN. A change of insulator within one group's values was 0.63 eV off, against 1.03 eV for predicting no change, but among the metal oxides alone it was hardly better than predicting no change. Barriers for electrons failed the same check (1.6 eV off, no better than no change), and oxynitrides, the interface's own dipole and the other properties are unchecked.", "properties": {"barrier for holes": {"bar": "missed, with an error in a change of 0.63 eV, where 0.5 was allowed and predicting no change gives 1.03", "least_change_taken_as_resolved": "0.65 eV"}}, "failed": {"barrier for electrons": "an error in a change of 1.63 eV, against a bar of 0.50 and 1.60 for predicting no change"}}, "known_limit": "Against 12 measured cases on GaN and SiC, ten of this method's conduction edges were within about 0.8 eV, as often high as low. MgO's was about 3 eV too low, and that of an oxide of Al and Ti 1.5 eV too high. So a change in the barrier for electrons between insulators was no better than predicting none.", "caveats": ["By our own rule, a cell is partly crystallised if its cations' strongest Bragg peak is over half a perfect crystal's. Glassy ones have 0.15 to 0.4 of it, and some lie between.", "The hybrid's gaps of these glasses can miss those of real films by about 2 eV either way. Silica's is 9.9 eV against a measured 8.9 (Afanas'ev and Stesmans, 2000), and MgO's barriers on GaN are 2.3 eV for holes and 0.1 for electrons, against a measured 1.2 and 2.8 (Supardan and colleagues, 2019)."], "quench_ps": 13.8, "partly_crystallised": false, "density_g_cm3": 3.271, "optical_permittivity_zz": 3.069, "gap_ev": {"r2scan": 3.59, "hse06": 4.431, "dielectric_dependent_pbe0": 5.819, "dielectric_dependent_pbe0_with_vibrations": 5.652}, "cations": {"Al": {"anions_around": 4.104, "median_bond_angstrom": 1.81}, "Ba": {"anions_around": 6.6, "median_bond_angstrom": 2.834}}, "largest_force_left_ev_angstrom": 0.037, "structure_from_learned_potential": {"lattice_angstrom": [[11.61, 0.0, 0.0], [0.0, 11.61, 0.0], [0.0, 0.0, 11.61]], "sites_fractional": [["O", 0.9408, 0.7593, 0.3276], ["Al", 0.1219, 0.9946, 0.1221], ["O", 0.8342, 0.2455, 0.6566], ["Al", 0.5328, 0.1331, 0.3642], ["Al", 0.3617, 0.013, 0.5392], ["Al", 0.37, 0.5266, 0.5756], ["Al", 0.9546, 0.6041, 0.5787], ["O", 0.7523, 0.6369, 0.456], ["N", 0.8635, 0.1142, 0.8598], ["O", 0.2114, 0.4013, 0.0901], ["Al", 0.4069, 0.0871, 0.7648], ["Al", 0.0052, 0.8874, 0.8906], ["Al", 0.724, 0.4922, 0.3916], ["Al", 0.9132, 0.342, 0.0233], ["O", 0.8569, 0.1274, 0.2166], ["O", 0.8593, 0.3603, 0.8826], ["Al", 0.6027, 0.8417, 0.7934], ["O", 0.7268, 0.451, 0.7236], ["Al", 0.1523, 0.2048, 0.4937], ["O", 0.3385, 0.548, 0.2279], ["O", 0.2615, 0.0441, 0.1104], ["Al", 0.6728, 0.2478, 0.1432], ["Al", 0.9033, 0.1309, 0.5779], ["Ba", 0.7637, 0.7256, 0.0333], ["Al", 0.3055, 0.5199, 0.0827], ["Al", 0.4479, 0.8849, 0.9786], ["Al", 0.18, 0.757, 0.035], ["Al", 0.2264, 0.5614, 0.3365], ["O", 0.5684, 0.4823, 0.3671], ["O", 0.8707, 0.6046, 0.8477], ["O", 0.4654, 0.246, 0.4312], ["O", 0.108, 0.8366, 0.1447], ["Al", 0.0087, 0.134, 0.9224], ["O", 0.3802, 0.2377, 0.778], ["O", 0.6862, 0.7243, 0.7256], ["N", 0.6195, 0.8505, 0.5328], ["O", 0.4522, 0.6445, 0.6057], ["Al", 0.1343, 0.0621, 0.715], ["O", 0.4811, 0.0579, 0.6309], ["O", 0.1224, 0.1629, 0.8263], ["N", 0.9386, 0.4527, 0.5597], ["O", 0.6566, 0.2155, 0.2922], ["Al", 0.3668, 0.99, 0.204], ["Al", 0.46, 0.578, 0.3178], ["Al", 0.9779, 0.1461, 0.3122], ["Al", 0.8006, 0.3882, 0.6075], ["O", 0.6638, 0.1017, 0.4848], ["Al", 0.5873, 0.0167, 0.1611], ["O", 0.8647, 0.9908, 0.6274], ["O", 0.4674, 0.9951, 0.414], ["O", 0.089, 0.6496, 0.5404], ["O", 0.0888, 0.7658, 0.9179], ["O", 0.2819, 0.0299, 0.6874], ["Ba", 0.0892, 0.3708, 0.7465], ["Al", 0.6207, 0.0077, 0.5941], ["O", 0.6691, 0.9777, 0.7465], ["Al", 0.6104, 0.1007, 0.9167], ["Al", 0.1018, 0.4903, 0.1485], ["Al", 0.8493, 0.0381, 0.086], ["O", 0.4686, 0.1062, 0.2155], ["O", 0.7943, 0.3411, 0.119], ["O", 0.3146, 0.807, 0.9792], ["N", 0.4675, 0.7416, 0.346], ["O", 0.0734, 0.8804, 0.4811], ["O", 0.422, 0.4986, 0.9929], ["Al", 0.4759, 0.7896, 0.5887], ["O", 0.4658, 0.4045, 0.5935], ["O", 0.2359, 0.0765, 0.4647], ["O", 0.3446, 0.8524, 0.5305], ["N", 0.0828, 0.5097, 0.3067], ["O", 0.6431, 0.2229, 0.8387], ["O", 0.881, 0.116, 0.4303], ["Al", 0.8522, 0.4573, 0.2008], ["O", 0.8536, 0.412, 0.3429], ["N", 0.684, 0.0948, 0.0619], ["O", 0.2302, 0.2905, 0.5852], ["Al", 0.5452, 0.3625, 0.4694], ["Al", 0.793, 0.7059, 0.3212], ["O", 0.2777, 0.9197, 0.3081], ["O", 0.5767, 0.8062, 0.9362], ["Al", 0.3305, 0.8006, 0.3843], ["O", 0.0202, 0.2463, 0.021], ["O", 0.673, 0.7836, 0.2765], ["N", 0.851, 0.8546, 0.8596], ["O", 0.2954, 0.4755, 0.6993], ["Ba", 0.3469, 0.2359, 0.0202], ["Al", 0.98, 0.8826, 0.6146], ["Al", 0.5804, 0.8793, 0.3803], ["O", 0.6555, 0.9946, 0.2972], ["Al", 0.9998, 0.4061, 0.4032], ["Al", 0.1555, 0.9762, 0.384], ["Al", 0.0717, 0.7355, 0.4199], ["Al", 0.5586, 0.4868, 0.0637], ["N", 0.486, 0.8933, 0.1384], ["O", 0.2081, 0.7143, 0.3583], ["N", 0.4672, 0.032, 0.9038], ["Al", 0.8224, 0.9868, 0.7808], ["Al", 0.7878, 0.2383, 0.808], ["O", 0.6947, 0.3865, 0.5011], ["N", 0.06, 0.2609, 0.3819], ["Al", 0.7511, 0.1088, 0.3513], ["N", 0.0629, 0.925, 0.7414], ["N", 0.0538, 0.0111, 0.2712], ["O", 0.1818, 0.6124, 0.0801], ["Ba", 0.5196, 0.5327, 0.7906], ["O", 0.4671, 0.833, 0.7322], ["Al", 0.7287, 0.7416, 0.5739], ["Al", 0.9782, 0.8726, 0.2242], ["O", 0.5459, 0.6086, 0.1623], ["O", 0.3406, 0.5336, 0.4317], ["Ba", 0.2421, 0.78, 0.7513], ["Al", 0.5357, 0.7547, 0.2027], ["O", 0.0552, 0.1371, 0.6003], ["O", 0.7763, 0.5803, 0.2384], ["Al", 0.3498, 0.3276, 0.6642], ["Al", 0.8392, 0.7288, 0.7724], ["Al", 0.7792, 0.4884, 0.8582], ["O", 0.5618, 0.342, 0.1034], ["N", 0.8868, 0.7434, 0.6181], ["O", 0.6708, 0.5187, 0.9612], ["O", 0.8515, 0.8958, 0.1483], ["O", 0.96, 0.4734, 0.0931], ["N", 0.0091, 0.0044, 0.0109]]}, "structure_after_r2scan": {"lattice_angstrom": [[11.519, -0.036, 0.177], [-0.036, 11.591, -0.127], [0.177, -0.127, 11.69]], "sites_fractional": [["O", 0.9397, 0.7586, 0.3299], ["Al", 0.1205, 0.994, 0.1197], ["O", 0.8293, 0.2473, 0.6532], ["Al", 0.5317, 0.1298, 0.3659], ["Al", 0.3626, 0.0135, 0.5421], ["Al", 0.3664, 0.5243, 0.577], ["Al", 0.9573, 0.6033, 0.5824], ["O", 0.748, 0.6373, 0.455], ["N", 0.8728, 0.1191, 0.8461], ["O", 0.2109, 0.4017, 0.092], ["Al", 0.4091, 0.0868, 0.7671], ["Al", 0.003, 0.8887, 0.8892], ["Al", 0.7223, 0.4911, 0.3915], ["Al", 0.909, 0.3466, 0.0184], ["O", 0.8612, 0.1297, 0.2224], ["O", 0.858, 0.3646, 0.8795], ["Al", 0.6003, 0.8467, 0.7898], ["O", 0.7202, 0.452, 0.723], ["Al", 0.1572, 0.2068, 0.4974], ["O", 0.339, 0.5459, 0.2292], ["O", 0.2633, 0.0392, 0.1086], ["Al", 0.6694, 0.248, 0.1452], ["Al", 0.905, 0.132, 0.5789], ["Ba", 0.7646, 0.7273, 0.0318], ["Al", 0.3063, 0.5203, 0.0847], ["Al", 0.4484, 0.8817, 0.9778], ["Al", 0.1777, 0.7552, 0.0309], ["Al", 0.2252, 0.5578, 0.3391], ["O", 0.5664, 0.4792, 0.3674], ["O", 0.8693, 0.607, 0.8366], ["O", 0.4611, 0.2425, 0.4343], ["O", 0.1053, 0.8368, 0.1418], ["Al", 0.0096, 0.1361, 0.9215], ["O", 0.3832, 0.238, 0.7814], ["O", 0.6841, 0.727, 0.7213], ["N", 0.6224, 0.8519, 0.5303], ["O", 0.4473, 0.6457, 0.6018], ["Al", 0.1348, 0.0628, 0.7155], ["O", 0.4836, 0.0576, 0.6325], ["O", 0.1295, 0.1619, 0.8292], ["N", 0.9364, 0.4532, 0.5583], ["O", 0.6551, 0.2166, 0.2932], ["Al", 0.3665, 0.9861, 0.2003], ["Al", 0.46, 0.575, 0.3187], ["Al", 0.9818, 0.1474, 0.3169], ["Al", 0.7952, 0.3886, 0.6056], ["O", 0.6626, 0.1043, 0.4839], ["Al", 0.5902, 0.0131, 0.1629], ["O", 0.8675, 0.9898, 0.6232], ["O", 0.4688, 0.9926, 0.417], ["O", 0.0919, 0.6511, 0.5403], ["O", 0.0852, 0.767, 0.9178], ["O", 0.2836, 0.0297, 0.6885], ["Ba", 0.085, 0.3681, 0.7478], ["Al", 0.6239, 0.0095, 0.5927], ["O", 0.6715, 0.9792, 0.7427], ["Al", 0.6123, 0.0999, 0.9213], ["Al", 0.0999, 0.4918, 0.1492], ["Al", 0.8531, 0.0365, 0.0957], ["O", 0.4691, 0.1011, 0.2183], ["O", 0.7918, 0.3413, 0.119], ["O", 0.3146, 0.8036, 0.975], ["N", 0.4683, 0.7395, 0.3472], ["O", 0.0744, 0.8801, 0.4781], ["O", 0.424, 0.4977, 0.9932], ["Al", 0.4753, 0.79, 0.5851], ["O", 0.4654, 0.4065, 0.5954], ["O", 0.2374, 0.0754, 0.4673], ["O", 0.3432, 0.8523, 0.5312], ["N", 0.0799, 0.5091, 0.3072], ["O", 0.6454, 0.2215, 0.8464], ["O", 0.8811, 0.1174, 0.4325], ["Al", 0.8529, 0.4546, 0.2029], ["O", 0.8536, 0.408, 0.3422], ["N", 0.6886, 0.0925, 0.0635], ["O", 0.2343, 0.2903, 0.5917], ["Al", 0.5426, 0.3602, 0.4689], ["Al", 0.7908, 0.7042, 0.3215], ["O", 0.2803, 0.9173, 0.3076], ["O", 0.5751, 0.801, 0.9287], ["Al", 0.33, 0.8002, 0.3855], ["O", 0.0167, 0.2518, 0.017], ["O", 0.6746, 0.7835, 0.2739], ["N", 0.8475, 0.8582, 0.8586], ["O", 0.2936, 0.4782, 0.7058], ["Ba", 0.346, 0.2367, 0.022], ["Al", 0.9824, 0.8826, 0.6123], ["Al", 0.5828, 0.8794, 0.3799], ["O", 0.6569, 0.9962, 0.2971], ["Al", 0.9985, 0.4053, 0.4046], ["Al", 0.1573, 0.9772, 0.3831], ["Al", 0.0706, 0.7329, 0.419], ["Al", 0.5593, 0.4837, 0.0619], ["N", 0.4888, 0.8881, 0.1367], ["O", 0.2087, 0.712, 0.3562], ["N", 0.4699, 0.0291, 0.9044], ["Al", 0.8252, 0.9885, 0.777], ["Al", 0.7889, 0.2393, 0.8055], ["O", 0.6919, 0.3867, 0.4999], ["N", 0.0653, 0.2612, 0.388], ["Al", 0.7525, 0.1137, 0.3522], ["N", 0.0624, 0.9241, 0.7395], ["N", 0.0562, 0.0111, 0.2724], ["O", 0.1821, 0.6128, 0.0795], ["Ba", 0.516, 0.5566, 0.7939], ["O", 0.4658, 0.8329, 0.729], ["Al", 0.7294, 0.7426, 0.5717], ["Al", 0.9782, 0.8719, 0.2292], ["O", 0.5482, 0.605, 0.1628], ["O", 0.3361, 0.529, 0.4341], ["Ba", 0.2403, 0.7775, 0.7465], ["Al", 0.5362, 0.7513, 0.2036], ["O", 0.0566, 0.1398, 0.6045], ["O", 0.7749, 0.5763, 0.2421], ["Al", 0.3524, 0.329, 0.6718], ["Al", 0.8356, 0.7323, 0.7682], ["Al", 0.7769, 0.4902, 0.853], ["O", 0.5588, 0.3393, 0.1028], ["N", 0.8874, 0.7449, 0.6147], ["O", 0.6715, 0.5209, 0.9605], ["O", 0.8537, 0.8947, 0.1538], ["O", 0.9592, 0.476, 0.0924], ["N", 0.0064, 0.008, 0.011]]}, "run_times": ["r²SCAN and HSE06 on the channel's crystal in our DFT code (4 atoms): 11 s on 16 vCPUs (Intel Xeon).", "melt and quench of the insulator on the channel with PET-MAD, 10 runs (308 atoms): 879 to 1,975 s each on 16 vCPUs (AMD EPYC, Intel Xeon).", "r²SCAN relaxation of the stack in our DFT code, 10 runs (398 atoms): 389 to 859 s each on 16 vCPUs (AMD EPYC, Intel Xeon).", "melt, quench and vibrations of the glass with PET-MAD, on its energy's gradient, 6 runs (123 atoms): 2,345 to 4,300 s each on 4 vCPUs (AMD EPYC, Intel Xeon).", "r²SCAN relaxation of the glass in our DFT code, 6 runs (123 atoms): 107 to 914 s each on 16 vCPUs (AMD EPYC, Intel Xeon).", "levels of the glass in our DFT code, once with HSE06 and twice with dielectric-dependent PBE0, 6 runs (123 atoms): 154 to 340 s each on 16 vCPUs (AMD EPYC, Intel Xeon)."]}